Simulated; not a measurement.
{"formula": "Y5SiS5", "space_group": "C2/m", "property": "relaxed structure and formation energy", "method": {"name": "r²SCAN", "program": "dft", "known_error": "On compounds other than oxides and halides in our tests, it missed measured formation enthalpies by 0.06 eV per atom and volumes by 1.6% on average. Its competing phases and elements may have used any of our builds. Put on one zero, their energies agreed within 0.13 meV per atom in nine of ten, but about one magnetic run in fifty ended in another state."}, "notes": ["A learned potential took the relaxation's first steps, and DFT finished it. No distortion of lower symmetry was looked for, except any that an order of spins or orbitals brings, so the crystal may be unstable against one.", "The hull is built from a list of measured and predicted phases of these elements, in the same method. Most of those were relaxed by a learned potential and then loosely by DFT, which in a few left the potential's cell as it was.", "In our tests the cohesive energies of 22 transition metals missed by 0.4 eV per atom on average, and a compound carries its elements' errors in proportion.", "The states at the Fermi level are averaged over about 0.1 eV.", "A label such as Y1 counts that element's sites, in the structure's order.", "The formation energy is relative to hcp Y (ferromagnetic in r²SCAN, unlike the real metal; the moments lower that metal by about 40 meV per Y atom), diamond Si and orthorhombic S₈.", "Our list of phases has no other structure of this formula, so none was compared."], "structure": {"cell": {"a": 12.565, "b": 5.574, "c": 7.925, "beta": 108.39}, "sites": [["Y", "2a", 0, 0, 0], ["Y", "4i", 0.3356, 0, 0.6643], ["Y", "4i", 0.3401, 0, 0.1753], ["Si", "2b", 0, 0.5, 0], ["S", "2d", 0, 0.5, 0.5], ["S", "4i", 0.1722, 0, 0.333], ["S", "4i", 0.173, 0, 0.8418]], "relaxed_in": "r²SCAN", "before_relaxation": {"source": "a calculated one from the Alexandria database", "space_group": "C2/m", "cell": {"a": 12.576, "b": 5.585, "c": 7.934, "beta": 108.35}, "sites": [["Y", "2a", 0, 0, 0], ["Y", "4i", 0.3354, 0, 0.6642], ["Y", "4i", 0.3396, 0, 0.1753], ["Si", "2b", 0, 0.5, 0], ["S", "2d", 0, 0.5, 0.5], ["S", "4i", 0.1713, 0, 0.3331], ["S", "4i", 0.1726, 0, 0.8414]]}}, "values": {"formation_energy_eV_per_atom": -2.127, "energy_above_hull_meV_per_atom": 0, "cohesive_energy_eV_per_atom": 5.77, "band_gap_eV": 0.0, "states_at_fermi_level_per_eV_per_atom": 0.19, "unenhanced_sommerfeld_coefficient_mJ_per_K2_per_mol_of_atoms": 0.44, "density_g_per_cm3": 3.99, "volume_Å3_per_atom": 23.94, "magnetic_order": "none", "dimensions_of_bonding": 3, "is_polar": false, "nearest_neighbours_Å": {"Y–S": 2.72, "Y–Si": 2.78}, "neighbours": {"Y1": "2 Si at 2.79 Å and 4 S (2 at 2.83 and 2 at 2.84 Å)", "Y2 and Y3": "5 S at 2.72 to 2.82 Å and 1 Si at 2.78 to 2.81 Å", "Si": "6 Y (2 at 2.78, 2 at 2.79 and 2 at 2.81 Å) [octahedron]", "S1": "4 Y (2 at 2.72 and 2 at 2.77 Å)", "S2 and S3": "5 Y at 2.77 to 2.84 Å"}, "shortest_distances_of_other_pairs_Å": {"Y–Y": 3.87}, "lowest_mixture_of_other_formulas": [{"formula": "Y5S6", "space_group": "C2/m", "share_of_atoms": 0.556, "formation_energy_eV_per_atom": -2.368, "structure_is_from": "Alexandria"}, {"formula": "Y4SiS3", "space_group": "I4/mmm", "share_of_atoms": 0.404, "formation_energy_eV_per_atom": -1.995, "structure_is_from": "the Materials Project"}, {"formula": "Si", "share_of_atoms": 0.04}], "energy_above_that_mixture_meV_per_atom": -5}, "notes_on_the_results": {"notes": ["Through its 4 S, Y1 shares edges with 2 Y, and corners with 12 Y (Y–S–Y 89 to 178°). Through its 5 S, Y2 shares edges with 5 Y, and corners with 9 Y (Y–S–Y 89 to 180°). Through its 5 S, Y3 shares edges with 6 Y, and corners with 7 Y (Y–S–Y 89 to 180°). That count leaves out Si.", "The relaxed crystal is itself among the listed phases, one from Alexandria.", "No lower state came from starting with parallel spins."]}, "run_times": {"relaxation_and_ground_state": ["The learned potential PET-MAD, first guess at the structure, which DFT may not use (11 atoms): 11 s on 4 vCPUs (Intel Xeon).", "r²SCAN single point (11 atoms, 36 k-points, spin-polarised): 8 s on 16 vCPUs (Intel Xeon).", "r²SCAN single point, 4 runs (11 atoms): from 9 s (135 k-points, light settings) to 21 s (135 k-points, spin-polarised, light settings) on 4 vCPUs, summing to 66 s.", "r²SCAN relaxation (11 atoms, 180 k-points, 4 steps): 7 s on 16 vCPUs (AMD EPYC).", "r²SCAN single point with band energies (11 atoms, 200 k-points, bands at 282 k-points): 30 s on 4 vCPUs (AMD EPYC 9R45).", "Together these used 11 vCPU-minutes."]}}